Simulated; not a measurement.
{"formula": "PaRuIn", "space_group": "C2/m", "property": "relaxed structure and formation energy", "method": {"name": "r²SCAN", "program": "our DFT code", "known_error": "On compounds of Pa to Cm in our tests, with or without rVV10, it missed over 50 measured formation enthalpies by 0.07 to 0.08 eV per atom and 147 volumes by 2.2% on average. Its competing phases and elements may have used any of our builds. Put on one zero, their energies agreed within 0.13 meV per atom in nine of ten, but about one magnetic run in fifty ended in another state."}, "notes": ["A learned potential took the relaxation's first steps, and DFT finished it. No distortion of lower symmetry was looked for, except any that an order of spins or orbitals brings, so the crystal may be unstable against one.", "The values with spin–orbit coupling rest on a further run, with no atom moved. All the others leave it out. With Pa to Cm we haven't tested the coupling's effect on the formation energy against measurement, and it can differ much between functionals and between programs.", "The hull is built from a list of measured and predicted phases of these elements, in the same method. Most of those were relaxed by a learned potential and then loosely by DFT, which in a few left the potential's cell as it was.", "In our tests the cohesive energies of 22 transition metals missed by 0.4 eV per atom on average, and a compound carries its elements' errors in proportion.", "In our tests the cohesive energies of Th to Cm missed by up to 1 eV per atom.", "The states at the Fermi level are averaged over about 0.1 eV.", "Our list of phases has no other structure of this formula, so none was compared.", "Few compounds of Pa have been made, so a missing competing phase is likelier than usual.", "Protactinium has no stable isotope, so this crystal is radioactive.", "DFT can miss strong correlation in the 5f bands of protactinium, so the real states at the Fermi level may be quite different."], "structure": {"cell": {"a": 11.416, "b": 4.808, "c": 4.993, "beta": 104.94}, "sites": [["Pa", "4i", 0.1389, 0, 0.3115], ["Ru", "4i", 0.1929, 0, 0.7859], ["In", "4i", 0.4223, 0, 0.1951]], "relaxed_in": "r²SCAN", "before_relaxation": {"source": "a calculated one from the Open Quantum Materials Database", "space_group": "C2/m", "cell": {"a": 11.5, "b": 4.719, "c": 5.037, "beta": 102.5}, "sites": [["Pa", "4i", 0.1419, 0, 0.3089], ["Ru", "4i", 0.1995, 0, 0.8045], ["In", "4i", 0.4248, 0, 0.2072]]}}, "values": {"formation_energy_eV_per_atom": -0.53, "energy_above_hull_meV_per_atom": 0, "cohesive_energy_eV_per_atom": 5.55, "band_gap_eV": 0.0, "states_at_fermi_level_per_eV_per_atom": 0.6, "unenhanced_sommerfeld_coefficient_mJ_per_K2_per_mol_of_atoms": 1.42, "density_g_per_cm3": 11.21, "volume_Å3_per_atom": 22.06, "magnetic_order": "none", "formation_energy_with_spin_orbit_eV_per_atom": -0.532, "band_gap_with_spin_orbit_eV": 0.0, "states_at_fermi_level_with_spin_orbit_per_eV_per_atom": 0.61, "dimensions_of_bonding": 3, "is_polar": false, "nearest_neighbours_Å": {"Pa–Ru": 2.29, "Ru–In": 2.75}, "neighbours": {"Pa": "4 Ru (1 at 2.29, 1 at 2.85 and 2 at 3.19 Å, the nearest two 153° apart), 7 In (2 at 3.39, 3 at 3.43 and 2 at 3.64 Å) and 3 Pa (2 at 3.65 and 1 at 3.83 Å) [1 more Ru at 3.69 Å]", "Ru": "4 Pa (1 at 2.29, 1 at 2.85 and 2 at 3.19 Å) and 3 In (2 at 2.75 and 1 at 2.88 Å)", "In": "3 Ru (2 at 2.75 and 1 at 2.88 Å), 2 In at 2.95 and 3.10 Å and 5 Pa (2 at 3.39 and 3 at 3.43 Å)"}, "shortest_distances_of_other_pairs_Å": {"Ru–Ru": 3.26}, "lowest_mixture_of_other_formulas": [{"formula": "Pa2Ru2In", "space_group": "P4/mbm", "share_of_atoms": 0.75, "formation_energy_eV_per_atom": -0.542, "structure_is_from": "Alexandria"}, {"formula": "Pa2RuIn8", "space_group": "P4/mmm", "share_of_atoms": 0.183, "formation_energy_eV_per_atom": -0.262, "structure_is_by_analogy": true}, {"formula": "RuIn3", "space_group": "P4_2/mnm", "share_of_atoms": 0.067, "formation_energy_eV_per_atom": -0.243, "structure_is_from": "the Materials Project"}], "energy_above_that_mixture_meV_per_atom": -59}, "repeats": [{"of": "relaxation and ground state", "report": ["VASP relaxed PaRuIn again in r²SCAN, from our DFT code's structure but with its own starting spins, with VASP's own PAW files and energies of the elements. Our DFT code's values are in brackets.", "It has space group C2/m, with a = 11.447 Å (11.416 Å), b = 4.777 Å (4.808 Å), c = 4.993 Å (4.993 Å), β = 104.47° (104.94°), and no atom shifted by more than 0.026 Å within the cell.", "Formation energy: −0.525 eV per atom (−0.530).", "Volume: 22.03 Å³ per atom (22.06).", "Gap: 0.00 eV (0.00)."], "run_times": {"this_calculation": ["The learned potential PET-OMat, finite-difference Hessian to precondition DFT's relaxation (6 atoms): 8 s on 4 vCPUs (Intel Xeon)."]}}], "notes_on_the_results": {"notes": ["The formation energy is relative to tetragonal Pa, hcp Ru and tetragonal In.", "The relaxed crystal is itself among the listed phases, one from OQMD.", "No lower state came from starting with parallel or opposed spins."]}, "run_times": {"relaxation_and_ground_state": ["The learned potential PET-MAD, first guess at the structure, which DFT may not use (6 atoms): 10 s on 4 vCPUs (Intel Xeon).", "Our DFT code, r²SCAN single point, 8 runs (6 atoms): from 14 s (75 k-points, spin-polarised) to 78 s (720 k-points) on 4 vCPUs (Intel Xeon), summing to 4.5 min.", "Our DFT code, r²SCAN single point, 4 runs (12 atoms, spin-polarised, light settings): from 11 s to 46 s (both of those: 120 k-points) on 16 vCPUs (Intel Xeon), summing to 1.7 min.", "Our DFT code, r²SCAN relaxation (6 atoms, 336 k-points, 8 steps): 23 s on 16 vCPUs (Intel Xeon).", "Our DFT code, r²SCAN single point with band energies (6 atoms, 360 k-points, bands at 506 k-points): 9 s on 16 vCPUs (Intel Xeon).", "Our DFT code, r²SCAN single point with density of states (6 atoms, 162 k-points, 1,296-point k-mesh for the density of states): 7 s on 16 vCPUs (Intel Xeon).", "Our DFT code, r²SCAN+SOC single point with density of states (6 atoms, 162 k-points, 1,296-point k-mesh for the density of states): 33 s on 16 vCPUs (Intel Xeon).", "Together these used 65 vCPU-minutes."]}}